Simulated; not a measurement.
{"series": "Capture at the (+2/+1) level of In_Ga in β-Ga₂O₃, alone and with a neighbouring defect", "what_changes": "the neighbour", "about": "These values are gathered from the members' own records, and the series may have further members that aren't given here. A pair of members is compared in the methods that have both. The methods disagree on it if two put it in opposite orders, each by more than any stated margin, and it's otherwise too close to tell if one is within that margin. Signs are counted likewise. A percentage is null where the mean size is within the margin. Agreement between methods doesn't show that they're right.", "quantities": [{"quantity": "the level above the valence band, in eV", "methods_and_checks": ["DFT, in supercells of 120 to 224 sites, with the screened hybrid HSE06, r²SCAN with 1/ε∞ of exact exchange (DD-r²SCAN), the middle-range hybrid HISS and plain r²SCAN. Each has its own band edges and its own curves, along the line between the two charges' minima. A small v is a vacancy. HSE06's levels passed their lab check, missing 55 measured ones, mostly in Si, Ge and GaN, by 0.13 eV on average (10% of the gap), while HISS's and r²SCAN's failed it. HSE06's differences within a host missed by 0.14 eV, nearly their own mean size, its only three in oxides were about 0.4 eV too shallow, and no gate oxide or silicon nitride was checked."], "members": [{"member": "In_Ga–Li_Ga", "note": "It lies on site 1 of Ga's 2 kinds (4 O at a mean 1.84 Å in the crystal) and site 2 of Ga's 2 kinds (6 O at a mean 2.00 Å in the crystal). +1 is never the stable charge. Its own record has further notes. In In_Ga–Li_Ga(+2), Li has left its site. Its +2 is a form that was reached from a neighbouring charge, 0.44 eV (10% of the gap) under the search's, and other members may have such a form uncounted. The search for starts, in HSE06 or r²SCAN, met a state well under its own lowest In_Ga–Li_Ga(+2), at this charge or another, in which the host had rearranged further or another defect had formed. That state wasn't taken as a start.", "DD-r²SCAN": 1.74, "HISS": 1.66, "r²SCAN": 0.12}, {"member": "C_O–In_Ga", "note": "It lies on site 1 of O's 3 kinds (3 Ga at a mean 1.91 Å in the crystal) and site 2 of Ga's 2 kinds (6 O at a mean 2.00 Å in the crystal). +1 is never the stable charge. Its own record has further notes.", "DD-r²SCAN": 3.07, "HISS": 3.08, "r²SCAN": 1.49}, {"member": "In_Ga–N_O", "note": "It lies on site 2 of Ga's 2 kinds (6 O at a mean 2.00 Å in the crystal) and site 3 of O's 3 kinds (3 Ga at a mean 1.87 Å in the crystal). +2 is never the stable charge. Its own record has further notes. It's outside the gap in r²SCAN.", "HISS": 0.95, "r²SCAN": -0.41}, {"member": "In_Ga–O_i", "note": "It lies on site 2 of Ga's 2 kinds (6 O at a mean 2.00 Å in the crystal). Its own record has further notes. It's outside the gap in r²SCAN.", "DD-r²SCAN": 1.21, "HISS": 1.29, "r²SCAN": -0.33}, {"member": "In_Ga–S_O", "note": "It lies on site 1 of O's 3 kinds (3 Ga at a mean 1.91 Å in the crystal) and site 2 of Ga's 2 kinds (6 O at a mean 2.00 Å in the crystal). +1 is never the stable charge. Its own record has further notes.", "DD-r²SCAN": 2.66, "HISS": 2.78, "r²SCAN": 0.93}, {"member": "In_Ga–Ga_i", "note": "It lies on site 2 of Ga's 2 kinds (6 O at a mean 2.00 Å in the crystal). +2 is never the stable charge. Its own record has further notes.", "DD-r²SCAN": 4.2, "HISS": 4.11, "r²SCAN": 2.54}]}, {"quantity": "the mean of the two charges' relaxation energies, in eV", "methods_and_checks": ["DFT, in supercells of 120 to 224 sites, with the screened hybrid HSE06, r²SCAN with 1/ε∞ of exact exchange (DD-r²SCAN), the middle-range hybrid HISS and plain r²SCAN. Each has its own band edges and its own curves, along the line between the two charges' minima. A small v is a vacancy. These missed their lab check: 20 in HSE06, mostly in GaN, were too large by 0.17 eV on average (53% of their mean), as an offset and not a factor, though changes within a host were good to 28%."], "members": [{"member": "In_Ga–Li_Ga", "note": "It lies on site 1 of Ga's 2 kinds (4 O at a mean 1.84 Å in the crystal) and site 2 of Ga's 2 kinds (6 O at a mean 2.00 Å in the crystal). +1 is never the stable charge. Its own record has further notes. In In_Ga–Li_Ga(+2), Li has left its site. Its +2 is a form that was reached from a neighbouring charge, 0.44 eV (10% of the gap) under the search's, and other members may have such a form uncounted. HSE06's and r²SCAN's rest on an extended curve.", "DD-r²SCAN": 1.47, "HISS": 1.5}, {"member": "C_O–In_Ga", "note": "It lies on site 1 of O's 3 kinds (3 Ga at a mean 1.91 Å in the crystal) and site 2 of Ga's 2 kinds (6 O at a mean 2.00 Å in the crystal). +1 is never the stable charge. Its own record has further notes.", "DD-r²SCAN": 1.41, "HISS": 1.45}, {"member": "In_Ga–N_O", "note": "It lies on site 2 of Ga's 2 kinds (6 O at a mean 2.00 Å in the crystal) and site 3 of O's 3 kinds (3 Ga at a mean 1.87 Å in the crystal). +2 is never the stable charge. Its own record has further notes. HSE06's and r²SCAN's rest on an extended curve.", "DD-r²SCAN": 1.42, "HISS": 1.49}, {"member": "In_Ga–O_i", "note": "It lies on site 2 of Ga's 2 kinds (6 O at a mean 2.00 Å in the crystal). Its own record has further notes. HSE06's, DD-r²SCAN's, HISS's and r²SCAN's rest on an extended curve.", "DD-r²SCAN": 3.48, "HISS": 3.86, "r²SCAN": 2.32}, {"member": "In_Ga–S_O", "note": "It lies on site 1 of O's 3 kinds (3 Ga at a mean 1.91 Å in the crystal) and site 2 of Ga's 2 kinds (6 O at a mean 2.00 Å in the crystal). +1 is never the stable charge. Its own record has further notes. HSE06's, HISS's and r²SCAN's rest on an extended curve.", "DD-r²SCAN": 2.67, "HISS": 2.87, "r²SCAN": 2.11}, {"member": "In_Ga–Ga_i", "note": "It lies on site 2 of Ga's 2 kinds (6 O at a mean 2.00 Å in the crystal). +2 is never the stable charge. Its own record has further notes. HSE06's and r²SCAN's rest on an extended curve.", "DD-r²SCAN": 1.36, "HISS": 1.47, "r²SCAN": 1.08}]}, {"quantity": "the classical barrier to capturing an electron, in eV, where the level is in the gap and the curves give one under 2.5", "methods_and_checks": ["DFT, in supercells of 120 to 224 sites, with the screened hybrid HSE06, r²SCAN with 1/ε∞ of exact exchange (DD-r²SCAN), the middle-range hybrid HISS and plain r²SCAN. Each has its own band edges and its own curves, along the line between the two charges' minima. A small v is a vacancy. These missed their lab check: half of 16 in HSE06 were 0.12 to 2.3 eV where the measured activation energy is under 0.09, so a high one doesn't show that the real capture is slow."], "members": [{"member": "In_Ga–Li_Ga", "note": "It lies on site 1 of Ga's 2 kinds (4 O at a mean 1.84 Å in the crystal) and site 2 of Ga's 2 kinds (6 O at a mean 2.00 Å in the crystal). +1 is never the stable charge. Its own record has further notes. In In_Ga–Li_Ga(+2), Li has left its site. Its +2 is a form that was reached from a neighbouring charge, 0.44 eV (10% of the gap) under the search's, and other members may have such a form uncounted. HSE06's is not found, as the level stops moving. DD-r²SCAN's and HISS's rest on an extended curve. In HSE06 the carrier moves to other atoms on the way to the conduction band, and the curves follow it."}, {"member": "C_O–In_Ga", "note": "It lies on site 1 of O's 3 kinds (3 Ga at a mean 1.91 Å in the crystal) and site 2 of Ga's 2 kinds (6 O at a mean 2.00 Å in the crystal). +1 is never the stable charge. Its own record has further notes. HSE06's, DD-r²SCAN's and r²SCAN's rest on an extended curve.", "r²SCAN": 0.02}, {"member": "In_Ga–N_O", "note": "It lies on site 2 of Ga's 2 kinds (6 O at a mean 2.00 Å in the crystal) and site 3 of O's 3 kinds (3 Ga at a mean 1.87 Å in the crystal). +2 is never the stable charge. Its own record has further notes."}, {"member": "In_Ga–O_i", "note": "It lies on site 2 of Ga's 2 kinds (6 O at a mean 2.00 Å in the crystal). Its own record has further notes. HSE06's, DD-r²SCAN's and HISS's rest on an extended curve.", "DD-r²SCAN": 0.03}, {"member": "In_Ga–S_O", "note": "It lies on site 1 of O's 3 kinds (3 Ga at a mean 1.91 Å in the crystal) and site 2 of Ga's 2 kinds (6 O at a mean 2.00 Å in the crystal). +1 is never the stable charge. Its own record has further notes. HSE06's, DD-r²SCAN's, HISS's and r²SCAN's rest on an extended curve.", "DD-r²SCAN": 0.01, "HISS": 0.0, "r²SCAN": 0.01}, {"member": "In_Ga–Ga_i", "note": "It lies on site 2 of Ga's 2 kinds (6 O at a mean 2.00 Å in the crystal). +2 is never the stable charge. Its own record has further notes. HSE06's, DD-r²SCAN's and r²SCAN's rest on an extended curve.", "DD-r²SCAN": 0.01, "HISS": 0.0, "r²SCAN": 0.06}]}, {"quantity": "the classical barrier to capturing a hole, in eV, where the level is in the gap and the curves give one under 2.5", "methods_and_checks": ["DFT, in supercells of 120 to 224 sites, with the screened hybrid HSE06, r²SCAN with 1/ε∞ of exact exchange (DD-r²SCAN), the middle-range hybrid HISS and plain r²SCAN. Each has its own band edges and its own curves, along the line between the two charges' minima. A small v is a vacancy. These missed their lab check: half of 16 in HSE06 were 0.12 to 2.3 eV where the measured activation energy is under 0.09, so a high one doesn't show that the real capture is slow."], "members": [{"member": "In_Ga–Li_Ga", "note": "It lies on site 1 of Ga's 2 kinds (4 O at a mean 1.84 Å in the crystal) and site 2 of Ga's 2 kinds (6 O at a mean 2.00 Å in the crystal). +1 is never the stable charge. Its own record has further notes. In In_Ga–Li_Ga(+2), Li has left its site. Its +2 is a form that was reached from a neighbouring charge, 0.44 eV (10% of the gap) under the search's, and other members may have such a form uncounted.", "DD-r²SCAN": 0.0, "HISS": 0.02}, {"member": "C_O–In_Ga", "note": "It lies on site 1 of O's 3 kinds (3 Ga at a mean 1.91 Å in the crystal) and site 2 of Ga's 2 kinds (6 O at a mean 2.00 Å in the crystal). +1 is never the stable charge. Its own record has further notes.", "r²SCAN": 0.02}, {"member": "In_Ga–N_O", "note": "It lies on site 2 of Ga's 2 kinds (6 O at a mean 2.00 Å in the crystal) and site 3 of O's 3 kinds (3 Ga at a mean 1.87 Å in the crystal). +2 is never the stable charge. Its own record has further notes.", "DD-r²SCAN": 0.01, "HISS": 0.04}, {"member": "In_Ga–O_i", "note": "It lies on site 2 of Ga's 2 kinds (6 O at a mean 2.00 Å in the crystal). Its own record has further notes."}, {"member": "In_Ga–S_O", "note": "It lies on site 1 of O's 3 kinds (3 Ga at a mean 1.91 Å in the crystal) and site 2 of Ga's 2 kinds (6 O at a mean 2.00 Å in the crystal). +1 is never the stable charge. Its own record has further notes.", "DD-r²SCAN": 0.01, "HISS": 0.02}, {"member": "In_Ga–Ga_i", "note": "It lies on site 2 of Ga's 2 kinds (6 O at a mean 2.00 Å in the crystal). +2 is never the stable charge. Its own record has further notes."}]}]}